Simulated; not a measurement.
{"formula": "LiTh2Si2", "space_group": "P4/mbm", "property": "orbital make-up of the electronic states", "method": {"name": "r²SCAN, with Löwdin's projections of the states", "program": "our DFT code", "known_error": "In our tests on 61 crystals, our DFT code and VASP agreed within 0.05 eV on a centre and 1 point on a share nine times in ten, but another choice of orbitals often changes a share by 10 to 60% of itself, and typically moves a centre by 0.1 eV, or by 0.3 for an early metal's d and 0.7 for a metal's p."}, "notes": ["Our DFT code projects the states on free atoms' orbitals, made orthogonal by Löwdin's method, and our own script averages over energy, so counts and shares are approximate.", "A shell's centre is the mean energy of the middle 80% of its filled states, over all its element's atoms, and its marks are the means around their 10% and 90% points. Its count includes its share of the bonds, so a formally empty shell has one too.", "Energies are from the Fermi level, and states are counted down to −12 eV, or −17 for Th 6d and Si 3p. A shell may have gaps between its marks, so its centre is a mean and needn't be a level. Weight in a distant band can pull a mark far out, and the centre too.", "Densities of states are of both spins, and are converged to about 5%, except beside narrow peaks and in dips. Those at the Fermi level are averaged over about 0.1 eV, so beside a steep edge they take in its tail.", "The rest of the states lies in shells that aren't named, such as most elements' outer s, or in no orbital, as between the atoms. Most metals' empty p shells aren't projected on, so their neighbours' counts and shares take in part of that weight.", "The d shell of Th is wide enough to take in part of the neighbours' states, so its weight in the filled states and at the Fermi level can be too high.", "The f shell of Th is empty in the free atom, so its count is mixed in from other states, and its weight in the filled states and at the Fermi level depends much on the projection.", "These states are calculated without spin–orbit coupling, which would split Th 5f and Th 6d."], "structure": {"cell": {"a": 7.381, "c": 4.304}, "sites": [["Li", "2a", 0, 0, 0], ["Th", "4h", 0.1814, 0.6814, 0.5], ["Si", "4g", 0.3854, 0.8854, 0]], "relaxed_in": "r²SCAN", "starting_structure": "a calculated one from the Open Quantum Materials Database"}, "values": {"filled_shells": {"Th 6d": {"electrons_per_atom": 3.0, "centre_eV": -2.2, "lower_mark_eV": -6.3, "upper_mark_eV": -0.6}, "Th 5f": {"electrons_per_atom": 0.4, "centre_eV": -1.68, "lower_mark_eV": -4.6, "upper_mark_eV": -0.4}, "Si 3p": {"electrons_per_atom": 2.9, "centre_eV": -2.56, "lower_mark_eV": -5.0, "upper_mark_eV": -1.1}}, "states_at_the_fermi_level_per_eV_per_atom": 0.21, "mean_states_per_eV_per_atom_in_ranges_from_the_fermi_level": {"−1.5 to 0 eV": 0.56, "−0.3 to 0 eV": 0.23, "0 to 0.3 eV": 0.29, "0 to 1.5 eV": 0.95}, "shares_at_the_fermi_level_percent": {"Th 6d": 57, "Th 5f": 21, "Si 3p": 12, "the rest": 10}, "states_at_the_fermi_level_per_eV_per_atom_of_its_element": {"Th 6d": 0.3, "Th 5f": 0.11, "Si 3p": 0.064}}, "ground_state": {"method": "r²SCAN", "program": "our DFT code", "energy_above_hull_meV_per_atom": 0, "magnetic_order": "none"}, "notes_on_the_results": {"notes": ["Within 1.5 eV of the Fermi level the density of states, per eV and atom and averaged over about 0.1 eV, is highest (1.77) at the upper end of that range. Within 1.5 eV of the Fermi level it is lowest (0.20) at −0.05 eV."]}, "run_times": {"this_property": ["Our DFT code, r²SCAN single point with density of states (10 atoms, 200 k-points, 1,215-point k-mesh for the density of states): 15 s on 16 vCPUs (Intel Xeon)."]}}